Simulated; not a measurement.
{"series": "Ions by the loss of tBu from Si(tBu)X2, in the gas", "what_changes": "the ligand X", "about": "These values are gathered from the members' own records, and the series may have further members that aren't given here. A pair of members is compared in the methods that have both. The methods disagree on it if two put it in opposite orders, each by more than any stated margin, and it's otherwise too close to tell if one is within that margin. Signs are counted likewise. A percentage is null where the mean size is within the margin. Agreement between methods doesn't show that they're right.", "quantities": [{"quantity": "the threshold at 0 K of dissociative attachment, with the electron on what is lost, in eV", "methods_and_checks": ["A threshold is the least energy that an electron has to bring for the parts at rest, with no barrier or resonance calculated, and a negative one means that the step gives out energy. Single points in PySCF, in a triple-zeta basis with diffuse functions (quadruple zeta for CCSD(T)), on ωB97X-D3(BJ) structures, with a shared spin–orbit shift and, unless the value is vertical, zero-point energy. A member may never have been made. Each ion has the lowest form that any start reached. Other isomers weren't searched for, and may lie lower. Thresholds of attachment aren't checked against measurements."], "members": [{"member": "e⁻ + SiH2(tBu) → SiH2 + tBu⁻ (X = H)", "ωB97M-V": 2.36, "PBE0-D3(BJ)": 2.67, "r²SCAN-D4": 2.65, "B2GP-PLYP-D3(BJ)": 2.54, "CCSD(T)": 2.38}, {"member": "e⁻ + SiMe2(tBu) → SiMe2 + tBu⁻ (X = Me)", "ωB97M-V": 2.29, "PBE0-D3(BJ)": 2.57, "r²SCAN-D4": 2.53, "B2GP-PLYP-D3(BJ)": 2.45, "CCSD(T)": 2.33}, {"member": "e⁻ + Si(tBu)F2 → SiF2 + tBu⁻ (X = F)", "ωB97M-V": 1.37, "PBE0-D3(BJ)": 1.71, "r²SCAN-D4": 1.7, "B2GP-PLYP-D3(BJ)": 1.57, "CCSD(T)": 1.43}, {"member": "e⁻ + Si(tBu)Cl2 → SiCl2 + tBu⁻ (X = Cl)", "ωB97M-V": 1.69, "PBE0-D3(BJ)": 1.99, "r²SCAN-D4": 1.93, "B2GP-PLYP-D3(BJ)": 1.88, "CCSD(T)": 1.74}], "agreement": {"margin": 0.05, "all methods": {"on_each_member's_sign": {"agree": 4, "disagree": 0}, "on_each_pair's_order": {"agree": 5, "disagree": 0, "too_close_to_tell": 1}}, "PBE0-D3(BJ) against ωB97M-V": {"on_each_member's_sign": {"agree": 4, "disagree": 0}, "on_each_pair's_order": {"agree": 6, "disagree": 0}, "mean_difference": 0.307, "mean_absolute_difference_as_percent_of_the_mean_size": 16.0, "mean_absolute_difference_in_changes_between_members_as_percent_of_their_mean_size": 5.3}, "r²SCAN-D4 against ωB97M-V": {"on_each_member's_sign": {"agree": 4, "disagree": 0}, "on_each_pair's_order": {"agree": 6, "disagree": 0}, "mean_difference": 0.275, "mean_absolute_difference_as_percent_of_the_mean_size": 14.3, "mean_absolute_difference_in_changes_between_members_as_percent_of_their_mean_size": 9.0}, "B2GP-PLYP-D3(BJ) against ωB97M-V": {"on_each_member's_sign": {"agree": 4, "disagree": 0}, "on_each_pair's_order": {"agree": 6, "disagree": 0}, "mean_difference": 0.183, "mean_absolute_difference_as_percent_of_the_mean_size": 9.5, "mean_absolute_difference_in_changes_between_members_as_percent_of_their_mean_size": 3.6}, "CCSD(T) against ωB97M-V": {"on_each_member's_sign": {"agree": 4, "disagree": 0}, "on_each_pair's_order": {"agree": 5, "disagree": 0, "too_close_to_tell": 1}, "mean_difference": 0.0425, "mean_absolute_difference_as_percent_of_the_mean_size": 2.2, "mean_absolute_difference_in_changes_between_members_as_percent_of_their_mean_size": 3.6}}}, {"quantity": "the threshold at 0 K of dissociative ionisation, in eV", "methods_and_checks": ["A threshold is the least energy that an electron has to bring for the parts at rest, with no barrier or resonance calculated, and a negative one means that the step gives out energy. Single points in PySCF, in a triple-zeta basis with diffuse functions (quadruple zeta for CCSD(T)), on ωB97X-D3(BJ) structures, with a shared spin–orbit shift and, unless the value is vertical, zero-point energy. A member may never have been made. Each ion has the lowest form that any start reached. Other isomers weren't searched for, and may lie lower. The check that follows covers only the members that are marked as within it. On 16 measured thresholds of dissociative ionisation (of halomethanes, three hydrides and three carbonyls), ωB97M-V is off by a mean of 0.25 eV (2.1%), which passes the limit of 3% that was set beforehand, as do its trends."], "members": [{"member": "e⁻ + SiH2(tBu) → SiH2⁺ + tBu + 2 e⁻ (X = H)", "ωB97M-V": 11.27, "PBE0-D3(BJ)": 11.36, "r²SCAN-D4": 11.29, "B2GP-PLYP-D3(BJ)": 11.3, "CCSD(T)": 11.47}, {"member": "e⁻ + SiMe2(tBu) → SiMe2⁺ + tBu + 2 e⁻ (X = Me)", "ωB97M-V": 9.89, "PBE0-D3(BJ)": 9.89, "r²SCAN-D4": 9.78, "B2GP-PLYP-D3(BJ)": 9.95, "CCSD(T)": 10.16}, {"member": "e⁻ + Si(tBu)F2 → SiF2⁺ + tBu + 2 e⁻ (X = F)", "ωB97M-V": 12.02, "PBE0-D3(BJ)": 12.08, "r²SCAN-D4": 11.91, "B2GP-PLYP-D3(BJ)": 12.07, "CCSD(T)": 12.18}, {"member": "e⁻ + Si(tBu)Cl2 → SiCl2⁺ + tBu + 2 e⁻ (X = Cl)", "ωB97M-V": 11.17, "PBE0-D3(BJ)": 11.2, "r²SCAN-D4": 11.02, "B2GP-PLYP-D3(BJ)": 11.24, "CCSD(T)": 11.35}], "agreement": {"margin": 0.05, "all methods": {"on_each_member's_sign": {"agree": 4, "disagree": 0}, "on_each_pair's_order": {"agree": 6, "disagree": 0}}, "PBE0-D3(BJ) against ωB97M-V": {"on_each_member's_sign": {"agree": 4, "disagree": 0}, "on_each_pair's_order": {"agree": 6, "disagree": 0}, "mean_difference": 0.045, "mean_absolute_difference_as_percent_of_the_mean_size": 0.4, "mean_absolute_difference_in_changes_between_members_as_percent_of_their_mean_size": 4.6}, "r²SCAN-D4 against ωB97M-V": {"on_each_member's_sign": {"agree": 4, "disagree": 0}, "on_each_pair's_order": {"agree": 6, "disagree": 0}, "mean_difference": -0.0875, "mean_absolute_difference_as_percent_of_the_mean_size": 0.9, "mean_absolute_difference_in_changes_between_members_as_percent_of_their_mean_size": 7.9}, "B2GP-PLYP-D3(BJ) against ωB97M-V": {"on_each_member's_sign": {"agree": 4, "disagree": 0}, "on_each_pair's_order": {"agree": 6, "disagree": 0}, "mean_difference": 0.0525, "mean_absolute_difference_as_percent_of_the_mean_size": 0.5, "mean_absolute_difference_in_changes_between_members_as_percent_of_their_mean_size": 2.0}, "CCSD(T) against ωB97M-V": {"on_each_member's_sign": {"agree": 4, "disagree": 0}, "on_each_pair's_order": {"agree": 6, "disagree": 0}, "mean_difference": 0.203, "mean_absolute_difference_as_percent_of_the_mean_size": 1.8, "mean_absolute_difference_in_changes_between_members_as_percent_of_their_mean_size": 5.4}}}, {"quantity": "the threshold at 0 K of dissociative attachment, with the electron on what remains, in eV", "methods_and_checks": ["A threshold is the least energy that an electron has to bring for the parts at rest, with no barrier or resonance calculated, and a negative one means that the step gives out energy. Single points in PySCF, in a triple-zeta basis with diffuse functions (quadruple zeta for CCSD(T)), on ωB97X-D3(BJ) structures, with a shared spin–orbit shift and, unless the value is vertical, zero-point energy. A member may never have been made. Each ion has the lowest form that any start reached. Other isomers weren't searched for, and may lie lower. Thresholds of attachment aren't checked against measurements."], "members": [{"member": "e⁻ + SiH2(tBu) → SiH2⁻ + tBu (X = H)", "ωB97M-V": 1.25, "PBE0-D3(BJ)": 1.18, "r²SCAN-D4": 1.04, "B2GP-PLYP-D3(BJ)": 1.37, "CCSD(T)": 1.3}, {"member": "e⁻ + SiMe2(tBu) → SiMe2⁻ + tBu (X = Me)", "ωB97M-V": 1.83, "PBE0-D3(BJ)": 1.78, "r²SCAN-D4": 1.64, "B2GP-PLYP-D3(BJ)": 1.9, "CCSD(T)": 1.87}, {"member": "e⁻ + Si(tBu)F2 → SiF2⁻ + tBu (X = F)", "ωB97M-V": 1.03, "PBE0-D3(BJ)": 1.02, "r²SCAN-D4": 0.97, "B2GP-PLYP-D3(BJ)": 1.16, "CCSD(T)": 1.17}, {"member": "e⁻ + Si(tBu)Cl2 → SiCl2⁻ + tBu (X = Cl)", "ωB97M-V": 0.47, "PBE0-D3(BJ)": 0.44, "r²SCAN-D4": 0.35, "B2GP-PLYP-D3(BJ)": 0.57, "CCSD(T)": 0.57}], "agreement": {"margin": 0.05, "all methods": {"on_each_member's_sign": {"agree": 4, "disagree": 0}, "on_each_pair's_order": {"agree": 6, "disagree": 0}}, "PBE0-D3(BJ) against ωB97M-V": {"on_each_member's_sign": {"agree": 4, "disagree": 0}, "on_each_pair's_order": {"agree": 6, "disagree": 0}, "mean_difference": -0.04, "mean_absolute_difference_as_percent_of_the_mean_size": 3.5, "mean_absolute_difference_in_changes_between_members_as_percent_of_their_mean_size": 4.7}, "r²SCAN-D4 against ωB97M-V": {"on_each_member's_sign": {"agree": 4, "disagree": 0}, "on_each_pair's_order": {"agree": 6, "disagree": 0}, "mean_difference": -0.145, "mean_absolute_difference_as_percent_of_the_mean_size": 12.7, "mean_absolute_difference_in_changes_between_members_as_percent_of_their_mean_size": 12.1}, "B2GP-PLYP-D3(BJ) against ωB97M-V": {"on_each_member's_sign": {"agree": 4, "disagree": 0}, "on_each_pair's_order": {"agree": 6, "disagree": 0}, "mean_difference": 0.105, "mean_absolute_difference_as_percent_of_the_mean_size": 9.2, "mean_absolute_difference_in_changes_between_members_as_percent_of_their_mean_size": 4.7}, "CCSD(T) against ωB97M-V": {"on_each_member's_sign": {"agree": 4, "disagree": 0}, "on_each_pair's_order": {"agree": 6, "disagree": 0}, "mean_difference": 0.0825, "mean_absolute_difference_as_percent_of_the_mean_size": 7.2, "mean_absolute_difference_in_changes_between_members_as_percent_of_their_mean_size": 8.1}}}]}